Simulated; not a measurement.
{"formula": "CaRuIrGa2", "space_group": "P4/nmm", "property": "Bader charges", "method": {"name": "r²SCAN, with Bader's analysis of the density", "program": "our DFT code", "known_error": "In our tests on over 100 crystals, our DFT code's and VASP's mean charges of an element differed by 0.01 e in the median, and by about 0.3 e at most, in perchlorates, where our DFT code's match a calculation with all the electrons."}, "notes": ["Sites are numbered by element in the order of the structure's list, and are given only where an element's atoms differ by 0.05 e or more.", "A Bader charge is not an oxidation state: in a salt it's usually smaller, and in an alloy it also counts how the atoms share the space.", "Our own script averages the atoms' charges, and gives any maximum of the density on a bond between two like atoms of a non-metal or metalloid to those atoms.", "Electrons between the atoms, as in an electride, count as an atom's unless the density has a maximum there.", "The values leave out spin–orbit coupling.", "The remaining notes are on the crystal's structure and ground state.", "The magnetic orders were compared without spin–orbit coupling, which is strong on Ru, and can change which is lowest.", "r²SCAN can give a metal moments that are too large, or that the real one lacks, and can choose the wrong order."], "caution": "The crystal's structure or ground state is in some doubt; see the notes after the results.", "values": {"mean_charges_e": {"Ca": 1.43, "Ru": -0.54, "Ir": -1.5, "Ga": 0.31}, "charges_of_unlike_sites_e": {"Ga1": 0.56, "Ga2": 0.05}, "mean_basin_volumes_Å3": {"Ca": 13.2, "Ru": 20.9, "Ir": 26.6, "Ga": 14.9}}, "structure": {"origin_choice": 2, "cell": {"a": 4.083, "c": 10.837}, "sites": [["Ca", "2c", 0.25, 0.25, 0.2492], ["Ru", "2a", 0.75, 0.25, 0], ["Ir", "2c", 0.25, 0.25, 0.6327], ["Ga", "2b", 0.75, 0.25, 0.5], ["Ga", "2c", 0.25, 0.25, 0.862]], "relaxed_in": "r²SCAN", "starting_structure": "a calculated one from the Open Quantum Materials Database"}, "ground_state": {"method": "r²SCAN", "program": "our DFT code", "energy_above_hull_meV_per_atom": 83, "magnetic_order": "ferromagnetic", "kind_of_order_is_decided_in_this_method": false}, "notes_on_the_results": {"notes": ["The remaining notes are on the crystal's structure and ground state.", "The magnetic order is undecided, since the lowest states are too close to rank with confidence."]}, "run_times": {"this_property": ["Our DFT code, r²SCAN single point with Bader charges (10 atoms, 576 k-points, spin-polarised): 63 s on 16 vCPUs (Intel Xeon)."]}}